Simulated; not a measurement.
{"material": "CuZn(110) on C-ended WC(0001) (tungsten carbide structure)", "family": "metal films on conducting carbides and nitrides", "design": {"metal": "CuZn(110)", "substrate": "WC(0001):C"}, "interface": "CuZn(110) on C-ended WC(0001) (tungsten carbide structure)", "metal_structure": "caesium chloride", "model": "A clean film on a clean face, at 0 K. It is strained to a common cell with at least six of its atoms to a layer, and never to a smaller one or a multiple of that, even where the two lattices match, so it usually meets the face at many different sites. The work of adhesion is the work to part them, or twice the metal's surface energy if that is less. The contact angle follows from it by the Young–Dupré equation.", "method": "r²SCAN+rVV10 with PAW at 450 eV, in the DFT code. The learned potential PET-MAD searched for the face's reconstruction and the film's placing, and DFT relaxed the lowest that it found, with the ceramic's lower half held and the film's outer layers rigid. There is no dipole correction. Each material's crystal and surface energy, and an insulator's band edges, were calculated once beforehand, and aren't among this design's timed runs.", "check_against_measurements": {"summary": "The work of adhesion was compared with published wetting, mostly read at second hand (Samsonov 1980, Xiao 1996, Nicholas 1998, Frage 2002, and others). Nearly all is of liquid drops, whose works were divided by 0.78, the median ratio of the liquids' measured tensions to the calculated surface energies. Only six pairs on these crystals were scored, too few for a verdict. Changes between Ag, Cu, Co and Ni on TiN were 0.89 J/m² off, against 1.68 for predicting none. The one change of substrate was 2.7 J/m² off, against a single doubtful angle for Co on ZrN, so the least change is supported only for a change of metal. On TiN and TiC, Ag, Cu, Co and Sn came out 0.5 to 1.2 J/m² too high. Pairs that reacted in the laboratory or were disputed were left out, though some are allowed here, such as Co on TiC. The angle was not scored, and the height is unchecked. Those six are all on the rock salt structure. Two that were found later, Cu on Mo₂C and Ag on Ti₂SnC, were missed by 0.1 and 0.2 J/m². The second was calculated to wet fully, so its value is just twice silver's surface energy. The other structures are unchecked, as are films of Sb, Bi and compounds.", "properties": {"work of adhesion": {"bar": "missed, with an error in a change of 1.30 J/m² where at most 0.45 was allowed, on 4 independent changes where 8 were needed", "least_change_taken_as_resolved": "1.5 J/m²"}}}, "warnings": ["The film is perfectly ordered, and none of its elements is let gather at a face. Its contact angle is only formal."], "work_of_adhesion_J_per_m2": 3.23, "work_to_part_J_per_m2": 4.09, "work_to_part_before_sides_relax_J_per_m2": 4.9, "work_to_part_by_PET_MAD_J_per_m2": 4.27, "given_back_as_sides_relax_J_per_m2": {"film": 0.28, "ceramic": 0.53}, "contact_angle_degrees": 0, "metal_surface_energy_J_per_m2": 1.61, "ceramic_surface_energy_mean_of_both_faces_J_per_m2": 5.39, "first_layer_above_highest_ceramic_atom_angstrom": 1.51, "first_layer_to_nearest_ceramic_atom": {"Cu–W": {"least_angstrom": 2.66, "mean_angstrom": 2.88, "film_atoms": 6, "film_atoms_near_the_least": 5, "near_means_within_angstrom": 0.35}, "Cu–C": {"least_angstrom": 1.91, "mean_angstrom": 2.0, "film_atoms": 6, "film_atoms_near_the_least": 6, "near_means_within_angstrom": 0.35}, "Zn–W": {"least_angstrom": 2.71, "mean_angstrom": 2.9, "film_atoms": 6, "film_atoms_near_the_least": 5, "near_means_within_angstrom": 0.35}, "Zn–C": {"least_angstrom": 1.93, "mean_angstrom": 2.04, "film_atoms": 6, "film_atoms_near_the_least": 6, "near_means_within_angstrom": 0.35}}, "in_the_top_angstrom_of_a_cell_of_the_bare_face": "1 C", "area_angstrom2": 73.2, "film_principal_strains": [0.0208, 0.0001], "angle_as_laid_between_film_shortest_in_plane_bond_and_face_shortest_repeat_degrees": 19.1, "k_mesh": [5, 2, 1], "crystals": ["CuZn is indexed in Pm-3m, with a = 2.906 Å, as DFT relaxed it. It started from the Crystallography Open Database's entry 9008814, which PET-MAD relaxed first."], "structure_relaxed_by_PET_MAD": {"cell_angstrom": [[-0.0, 5.035, 0.0], [-14.533, 0.0, 0.0], [0.0, 0.0, 25.682]], "elements": ["W", "W", "W", "W", "W", "W", "W", "W", "W", "W", "C", "C", "C", "C", "C", "C", "C", "C", "C", "C", "W", "W", "W", "W", "W", "W", "W", "W", "W", "W", "C", "C", "C", "C", "C", "C", "C", "C", "C", "C", "W", "W", "W", "W", "W", "W", "W", "W", "W", "W", "C", "C", "C", "C", "C", "C", "C", "C", "C", "C", "Zn", "Zn", "Zn", "Zn", "Zn", "Zn", "Cu", "Cu", "Cu", "Cu", "Cu", "Cu", "Zn", "Zn", "Zn", "Zn", "Zn", "Zn", "Cu", "Cu", "Cu", "Cu", "Cu", "Cu", "Zn", "Zn", "Zn", "Zn", "Zn", "Zn", "Cu", "Cu", "Cu", "Cu", "Cu", "Cu", "Zn", "Zn", "Zn", "Zn", "Zn", "Zn", "Cu", "Cu", "Cu", "Cu", "Cu", "Cu"], "positions_angstrom": [[-11.627, 5.034, 5.5], [-13.08, 2.517, 5.5], [-8.72, 5.034, 5.5], [-10.174, 2.517, 5.5], [-5.814, 5.034, 5.5], [-7.267, 2.517, 5.5], [-2.907, 5.034, 5.5], [-4.36, 2.517, 5.5], [-0.0, 5.034, 5.5], [-1.454, 2.517, 5.5], [-11.627, 1.678, 6.859], [-13.08, 4.195, 6.859], [-8.72, 1.678, 6.859], [-10.174, 4.195, 6.859], [-5.814, 1.678, 6.859], [-7.267, 4.195, 6.859], [-2.907, 1.678, 6.859], [-4.36, 4.195, 6.859], [-0.0, 1.678, 6.859], [-1.454, 4.195, 6.859], [-11.627, 0.0, 8.296], [-13.08, 2.517, 8.296], [-8.72, 0.0, 8.296], [-10.173, 2.517, 8.296], [-5.813, 0.0, 8.296], [-7.267, 2.517, 8.296], [-2.907, 0.0, 8.296], [-4.36, 2.517, 8.296], [0.0, 0.0, 8.296], [-1.453, 2.517, 8.296], [-11.625, 1.682, 9.693], [-13.08, 4.19, 9.685], [-8.723, 1.681, 9.682], [-10.171, 4.201, 9.686], [-5.81, 1.676, 9.685], [-7.266, 4.197, 9.686], [-2.904, 1.68, 9.686], [-4.359, 4.199, 9.692], [0.004, 1.678, 9.691], [-1.454, 4.196, 9.684], [-11.63, 5.035, 11.186], [-13.08, 2.513, 11.204], [-8.708, 5.044, 11.165], [-10.176, 2.532, 11.169], [-5.812, 5.031, 11.196], [-7.267, 2.514, 11.172], [-2.913, 5.042, 11.172], [-4.351, 2.523, 11.182], [0.001, 5.023, 11.181], [-1.444, 2.515, 11.163], [-11.595, 1.683, 12.464], [-13.085, 4.189, 12.448], [-8.728, 1.69, 12.434], [-10.151, 4.228, 12.428], [-5.804, 1.682, 12.398], [-7.279, 4.171, 12.464], [-2.886, 1.691, 12.452], [-4.353, 4.209, 12.48], [-0.02, 1.657, 12.466], [-1.474, 4.184, 12.426], [-15.124, 5.133, 13.972], [-13.1, 6.803, 13.958], [-18.243, 7.875, 13.973], [-23.013, 5.187, 13.894], [-20.268, 6.614, 14.365], [-24.902, 7.807, 13.901], [-15.828, 7.623, 13.801], [-12.997, 4.133, 14.379], [-17.611, 5.233, 13.828], [-22.355, 7.712, 13.884], [-20.389, 4.282, 13.91], [-25.535, 5.327, 13.876], [-16.598, 6.457, 15.977], [-14.342, 8.142, 16.067], [-19.061, 4.891, 16.008], [-23.944, 6.525, 15.997], [-21.443, 8.178, 16.11], [-26.22, 4.93, 16.199], [-14.106, 5.645, 16.132], [-26.352, 7.467, 16.017], [-16.696, 3.945, 15.9], [-21.6, 5.605, 16.071], [-18.976, 7.407, 16.236], [-23.873, 3.984, 15.957], [-15.433, 4.883, 18.127], [-13.011, 6.561, 18.127], [-17.855, 8.24, 18.127], [-22.7, 4.883, 18.127], [-20.277, 6.561, 18.127], [-25.122, 8.24, 18.127], [-15.433, 7.4, 18.127], [-13.01, 4.044, 18.127], [-17.855, 5.722, 18.127], [-22.7, 7.4, 18.127], [-20.277, 4.044, 18.127], [-25.122, 5.722, 18.127], [-16.644, 6.561, 20.182], [-14.222, 8.24, 20.182], [-19.066, 4.883, 20.182], [-23.911, 6.561, 20.182], [-21.488, 8.24, 20.182], [-26.333, 4.883, 20.182], [-14.222, 5.722, 20.182], [-26.333, 7.4, 20.182], [-16.644, 4.044, 20.182], [-21.488, 5.722, 20.182], [-19.066, 7.4, 20.182], [-23.911, 4.044, 20.182]]}, "structure_relaxed_by_DFT": {"cell_angstrom": [[-0.0, 5.035, 0.0], [-14.533, 0.0, 0.0], [0.0, 0.0, 25.682]], "elements": ["W", "W", "W", "W", "W", "W", "W", "W", "W", "W", "C", "C", "C", "C", "C", "C", "C", "C", "C", "C", "W", "W", "W", "W", "W", "W", "W", "W", "W", "W", "C", "C", "C", "C", "C", "C", "C", "C", "C", "C", "W", "W", "W", "W", "W", "W", "W", "W", "W", "W", "C", "C", "C", "C", "C", "C", "C", "C", "C", "C", "Zn", "Zn", "Zn", "Zn", "Zn", "Zn", "Cu", "Cu", "Cu", "Cu", "Cu", "Cu", "Zn", "Zn", "Zn", "Zn", "Zn", "Zn", "Cu", "Cu", "Cu", "Cu", "Cu", "Cu", "Zn", "Zn", "Zn", "Zn", "Zn", "Zn", "Cu", "Cu", "Cu", "Cu", "Cu", "Cu", "Zn", "Zn", "Zn", "Zn", "Zn", "Zn", "Cu", "Cu", "Cu", "Cu", "Cu", "Cu"], "positions_angstrom": [[-11.627, 5.034, 5.5], [-13.08, 2.517, 5.5], [-8.72, 5.034, 5.5], [-10.174, 2.517, 5.5], [-5.814, 5.034, 5.5], [-7.267, 2.517, 5.5], [-2.907, 5.034, 5.5], [-4.36, 2.517, 5.5], [-0.0, 5.034, 5.5], [-1.454, 2.517, 5.5], [-11.627, 1.678, 6.859], [-13.08, 4.195, 6.859], [-8.72, 1.678, 6.859], [-10.174, 4.195, 6.859], [-5.814, 1.678, 6.859], [-7.267, 4.195, 6.859], [-2.907, 1.678, 6.859], [-4.36, 4.195, 6.859], [-0.0, 1.678, 6.859], [-1.454, 4.195, 6.859], [-11.627, 0.0, 8.296], [-13.08, 2.517, 8.296], [-8.72, 0.0, 8.296], [-10.173, 2.517, 8.296], [-5.813, 0.0, 8.296], [-7.267, 2.517, 8.296], [-2.907, 0.0, 8.296], [-4.36, 2.517, 8.296], [0.0, 0.0, 8.296], [-1.453, 2.517, 8.296], [-11.628, 1.676, 9.67], [-13.08, 4.189, 9.67], [-8.727, 1.68, 9.661], [-10.175, 4.2, 9.667], [-5.813, 1.673, 9.663], [-7.268, 4.194, 9.665], [-2.908, 1.68, 9.665], [-4.362, 4.196, 9.67], [0.002, 1.675, 9.664], [-1.46, 4.197, 9.662], [-11.629, 5.03, 11.16], [-13.082, 2.5, 11.171], [-8.712, 5.037, 11.133], [-10.18, 2.525, 11.142], [-5.819, 5.02, 11.168], [-7.276, 2.509, 11.142], [-2.919, 5.042, 11.152], [-4.356, 2.521, 11.156], [-0.009, 5.02, 11.151], [-1.447, 2.513, 11.134], [-11.599, 1.665, 12.41], [-13.103, 4.171, 12.377], [-8.728, 1.691, 12.368], [-10.154, 4.233, 12.374], [-5.813, 1.672, 12.336], [-7.277, 4.148, 12.402], [-2.887, 1.691, 12.384], [-4.359, 4.214, 12.42], [-0.034, 1.654, 12.401], [-1.48, 4.172, 12.366], [-15.136, 5.084, 13.909], [-13.123, 6.781, 13.893], [-18.194, 7.92, 13.903], [-22.97, 5.161, 13.831], [-20.231, 6.575, 14.262], [-24.945, 7.854, 13.855], [-15.787, 7.602, 13.79], [-12.952, 4.128, 14.284], [-17.648, 5.318, 13.828], [-22.394, 7.652, 13.855], [-20.396, 4.202, 13.878], [-25.479, 5.363, 13.839], [-16.596, 6.454, 15.925], [-14.323, 8.171, 15.986], [-19.064, 4.895, 15.953], [-23.932, 6.538, 15.893], [-21.419, 8.212, 16.029], [-26.227, 4.899, 16.143], [-14.087, 5.675, 16.034], [-26.352, 7.432, 15.933], [-16.697, 3.945, 15.834], [-21.582, 5.646, 15.999], [-18.992, 7.411, 16.15], [-23.873, 3.999, 15.879], [-15.424, 4.884, 18.032], [-13.002, 6.563, 18.032], [-17.846, 8.241, 18.032], [-22.691, 4.884, 18.032], [-20.269, 6.563, 18.032], [-25.113, 8.241, 18.032], [-15.424, 7.402, 18.032], [-13.002, 4.045, 18.032], [-17.846, 5.724, 18.032], [-22.691, 7.402, 18.032], [-20.268, 4.045, 18.032], [-25.113, 5.724, 18.032], [-16.635, 6.563, 20.088], [-14.213, 8.241, 20.088], [-19.058, 4.884, 20.088], [-23.902, 6.563, 20.088], [-21.48, 8.241, 20.088], [-26.324, 4.884, 20.088], [-14.213, 5.724, 20.088], [-26.324, 7.402, 20.088], [-16.635, 4.045, 20.088], [-21.48, 5.724, 20.088], [-19.058, 7.402, 20.088], [-23.902, 4.045, 20.088]]}, "work_of_adhesion_is_capped": "The calculated work to part is larger than the metal's own work of cohesion, so the work of adhesion is the latter. The work to part is the interface's, and a margin of under about 0.1 J/m² doesn't settle which would break first.", "run_times": ["search of a film's placings with PET-MAD (108 atoms): 111 s on 16 vCPUs (AMD EPYC).", "r²SCAN+rVV10 relaxation of a slab, 5 runs (48 to 108 atoms): 31 to 315 s each on 16 vCPUs (AMD EPYC, Intel Xeon)."]}